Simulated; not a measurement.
{"fragment": "Co", "formula": "Co", "face": "CoAl(110)", "about": "Part of a network of reactions for the thermal atomic layer deposition of CoAl on itself. The slab was cut from the crystal at rev-vdW-DF2's lattice (a = 2.839 Å), and is 6.2 Å thick, with its lowest 50% of atoms held and Al and Co outermost. It's the face that NiAl and RhAl have lowest in rev-vdW-DF2, and its surface energy is 5% above that of CoAl's own lowest, (210), at the middle of the film's range of chemical potentials. In rev-vdW-DF2's tests of this slab with Cl, CO and an adatom, a finer k-mesh than the energies' moved an energy of adsorption by up to 0.02 eV (0.8%), a wider cell (where the site was the same) by 0.006 eV (0.3%), and more held layers by 0.04 eV (1.9%), where the percentages are of those energies' mean size. The clean slab has no moment in rev-vdW-DF2, but r²SCAN+rVV10 has a magnetic state that is 41 meV an atom lower, which isn't used.", "method": "Plane-wave PAW DFT. rev-vdW-DF2 made the structures and vibrations, from starts that learned potentials proposed, and r²SCAN+rVV10, optB88-vdW and RPBE are single points on those structures. optB88-vdW is close kin to rev-vdW-DF2, so their agreement shows little, and RPBE has no dispersion, so it binds large fragments too weakly. A star marks what is adsorbed. Each fragment is alone in its cell on a clean face, where a film that grows is crowded and rough. Energies are electronic, with no zero-point energy unless they say so. The slab is Al32Co32, with its lowest 32 atoms held, in a cell of 0.91 nm² by 20 Å, with a dipole correction. Its k-mesh is 2×2 shifted for structures and 3×3 shifted for energies, which are extrapolated from a Gaussian smearing of 0.2 eV. Each energy had a search for lower electronic states. rev-vdW-DF2's also tested for a magnet, and the other methods have spin only where it found one. Free molecules and solids were relaxed in rev-vdW-DF2 too, in cells and meshes of their own, and each method has one cutoff for them and the slab. Atoms count as bonded within 1.22 times the sum of their covalent radii plus 0.1 Å, and hollows of different stacking aren't told apart. Wavenumbers are with the slab held still, so by the reduced mass the stretch of a bond to one of its atoms is too low, by up to about half where that atom is much the lighter.", "search": "The learned potential PET-MAD relaxed 32 starts, which were made by docking it at random sites. Another learned potential relaxed 48 more starts. DFT relaxed 4 of the proposed structures.", "known_errors": ["Against 9 binding energies of H, O and small molecules on Ru, Rh and Ir, derived from measurements, the mean absolute error was 0.33 eV (29% of the mean size) in rev-vdW-DF2, 0.49 (43%) in r²SCAN+rVV10, 0.33 (29%) in optB88-vdW and 0.29 (25%) in RPBE. In rev-vdW-DF2, all of them were too strong. RPBE's error is mostly that of NH₃ and two alkanes, which it binds too weakly or not at all. In rev-vdW-DF2, 7 differences between them of over 0.2 eV (0.61 on average) were 25% off, and 100% had the right sign. So rev-vdW-DF2 missed our pass mark (0.2 eV and 25%, with differences under 50% off and 85% right in sign). Trends between faces are barely tested. No measured case had a halogen, a precursor or a large ligand, or was on Mo or a compound.", "A random 75 early fragments were searched again, about three times as hard and from another seed. In rev-vdW-DF2 that found a state over 0.1 eV lower (3% of a mean formation energy) in 6 of them, by at most 0.8 eV. The larger ones among them had had about 50 to 65 starts on PET-MAD, where later ones have 112."], "formation_energy_eV": {"reaction": "Co(solid) → Co*", "rev-vdW-DF2": 0.96, "optB88-vdW": 0.91, "RPBE": 0.7, "range": "0.26 eV, 30% of their mean size (0.05 eV without RPBE)", "signs": "agree"}, "in_rev-vdW-DF2": {"bonded": "Co to 2 Al and 2 Co", "bonds_to_the_slab_Å": {"Co1–Co(s)": [2.21, 2.21], "Co1–Al(s)": [2.57, 2.57]}, "bader_charge_e": -0.37, "work_function_eV": {"clean": 5.0, "with_it": 4.61}, "d_band_centre_of_the_bonded_atoms_when_clean_eV": -0.72, "moment_of_the_cell_μB": 4.03, "largest_move_of_a_slab_atom_Å": 0.07, "wavenumbers_cm-1": "94 150 228", "poses_and_their_eV_above_it_on_the_structures_mesh": [["Co to 2 Al and 2 Co", 0.0], ["Co to 2 Al and 1 Co", 0.65], ["Co to 2 Al and 2 Co", 0.69]], "structure_Å": "Co1 0.00 0.00 1.53; Al(s) 1.69 -1.20 0.02; Al(s) -1.69 1.20 0.02; Co(s) -0.83 -1.17 -0.16; Co(s) 0.83 1.17 -0.16"}, "doubts": ["Some of these results are doubtful; see the notes after them."], "notes_on_the_results": {"doubts": ["It has a moment, but r²SCAN+rVV10 would make the whole slab a magnet. So that method ran without spin, and its energy includes rev-vdW-DF2's change with spin, of -0.68 eV.", "It has a moment in RPBE that differs from rev-vdW-DF2's by over 2 μB, so that energy may include the slab's own magnetism.", "It had the program's warning on its electronic state: unconfirmed state.", "The solid metal has r²SCAN+rVV10's own change with spin, which is larger than rev-vdW-DF2's. So no energy against it is given in that method where the surface takes rev-vdW-DF2's."]}, "run_times": ["a search for a fragment's poses with the learned potential PET-MAD (65 atoms): 69 s on 16 vCPUs (AMD EPYC).", "relaxations with a learned potential, and not DFT (65 atoms): 3 s on one shared H100.", "rev-vdW-DF2 relaxation of a slab, 5 runs (64 to 65 atoms): 17 to 227 s each on 16 vCPUs (AMD EPYC).", "rev-vdW-DF2 single point on a slab, with a search for lower electronic states, 4 runs (64 to 65 atoms): 13 to 335 s each on 16 vCPUs (AMD EPYC).", "r²SCAN+rVV10 single point on a slab, with a search for lower electronic states, 2 runs (64 to 65 atoms): 79 to 136 s each on 16 vCPUs (AMD EPYC).", "optB88-vdW single point on a slab, with a search for lower electronic states, 2 runs (64 to 65 atoms): 28 to 509 s each on 16 vCPUs (AMD EPYC).", "RPBE single point on a slab, with a search for lower electronic states, 2 runs (64 to 65 atoms): 27 to 1,160 s each on 16 vCPUs (AMD EPYC).", "rev-vdW-DF2 force constants of an adsorbate by finite differences in the DFT code (65 atoms): 168 s on 16 vCPUs (AMD EPYC)."]}